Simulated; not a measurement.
{"formula": "Ga2O3", "space_group": "Pbcn", "property": "point defect", "of": {"defect": "interstitial O"}, "method": {"name": "r²SCAN supercell at one k-point, searched from several starting structures in PBEsol, corrected for its size, and set against HSE06's band edges", "program": "VASP 6.6.1, with our DFT code for the band edges and the permittivity, and pydefect 0.10.1 for the correction"}, "notes": ["Charges from +2 to −2 were calculated, in a supercell of 80 atoms whose images lie 10.0 Å apart. There, at one mean-value k-point, away from Γ, VASP relaxed 21 defect structures with PBEsol, and then, with r²SCAN, the best at each charge that the defect held. A relaxation stops, often at its first step in the second functional, once it is predicted to gain under 4 meV more in the first or 8 meV in the second, and that gain is counted. One that runs out of steps may have up to 50 meV left. The size correction (after Kumagai and Oba) uses a static permittivity of 13.2 to 19.3 by axis.", "O₂ is taken as no richer than at 1000 K and 1 bar, and all else is at 0 K.", "The remaining notes are on the crystal's structure and ground state.", "The gap in r²SCAN is typically 20 to 30% too narrow, by our tests."], "caution": "Some of these results are doubtful; see the notes after them.", "values": {"host_band_gap_eV": 4.3, "stable_charges": [2, 1, 0, -2], "transition_levels": [{"charges": "+2/+1", "above_valence_band_eV": 1.08, "below_conduction_band_eV": 3.22}, {"charges": "+1/0", "above_valence_band_eV": 1.24, "below_conduction_band_eV": 3.05}, {"charges": "0/-2", "above_valence_band_eV": 3.43, "below_conduction_band_eV": 0.86}], "formation_energy_with_fermi_level_at_valence_band_top_eV": {"+2": 1.92, "+1": 2.99, "0": 4.24, "-1": 8.02, "-2": 11.1}, "formation_energy_with_fermi_level_in_mid_gap_eV": 4.24, "growth_for_these_energies": {"favours_the_defect": "most", "chemical_potentials_from_elements_at_0_K_eV": {"O": -1.1}, "in_equilibrium_with": ["O₂ gas at 1000 K and 1 bar"]}, "opposite_growth": {"chemical_potentials_from_elements_at_0_K_eV": {"O": -2.97}, "in_equilibrium_with": ["solid GaO from our own calculations"], "adds_to_formation_energy_eV": 1.87}, "unpaired_electrons": {"+2": 0, "+1": 1, "0": 0, "-2": 0}, "capture_of_a_carrier": {"charge_before": 1, "captures": "electron", "zero_phonon_line_eV": 3.05, "relaxation_energy_eV": 1.06, "mean_phonon_energy_meV": 74, "huang_rhys_factor": 14.4, "classical_barrier_to_nonradiative_capture_eV": 0.94, "emission_peak_if_radiative_eV": 1.99, "emission_width_at_300_K_eV": 0.7}}, "structure": {"cell": {"a": 7.351, "b": 4.996, "c": 5.11}, "sites": [["Ga", "8d", 0.1138, 0.2473, 0.0286], ["O", "4c", 0, 0.9525, 0.25], ["O", "8d", 0.1538, 0.3925, 0.3971]], "relaxed_in": "r²SCAN", "starting_structure": "a calculated one from the Materials Cloud three-dimensional crystals database, as copied in the data set Massive Atomic Diversity"}, "ground_state": {"method": "r²SCAN", "program": "our DFT code", "energy_above_hull_meV_per_atom": 77, "magnetic_order": "none"}, "notes_on_the_results": {"notes": ["Aligned by the mean electrostatic potential, HSE06's valence-band top lies 0.80 eV below r²SCAN's, and its conduction-band bottom 0.26 eV above r²SCAN's, whose gap is 3.24 eV with the supercell's settings. Unless it is said below, a deep level stays put while those edges move, so its depth changes by that edge's shift.", "The level (0/−2) takes more than one electron at once (negative U), and there the charge −1 lies 0.35 eV higher.", "At a charge of −2, it has 4 Ga at 1.93 to 2.02 Å and 3 O at 2.20 to 2.32 Å, and one O atom has moved 1.1 Å away from it. At a charge of 0, it has 1 O at 1.47 Å. At a charge of +1, with one unpaired electron and 62% of the atoms' spin on two O, it has 1 O at 1.37 Å, and one O atom has moved 0.8 Å away from it. At a charge of +2, it has 2 O at 1.46 Å.", "From its element at 0 K, whatever else that would form, it costs 1.10 eV less.", "At a charge of +1 the defect can capture an electron from the conduction-band bottom, which frees 3.05 eV. The atoms then move, by 2.4 amu^½ Å in mass-weighted distance, and give 1.06 eV to phonons, so the emission peaks at 1.99 eV. Of that relaxation, 0.35 eV is the correction for the cell's size, mostly for the ions' polarisation beyond it. The motion and its forces are only those within the cell. By the forces that set off that motion, the phonons' mean energy is 74 meV, and so the Huang–Rhys factor is 14. That makes the band 0.66 eV wide at half its height in the cold, and 0.70 eV at 300 K. The two states' parabolas cross 0.94 eV up, which is the classical barrier to capture without light. Any error in HSE06's gap passes into these energies. Stiff modes rule the phonons' mean energy, so the Huang–Rhys factor is a lower bound. In our tests in GaN, this method's emission peaks were 0.15 to 0.9 eV too low.", "The charge +1 is stable by only 0.08 eV, which is within this method's error, so it may not be stable at all. Each charge's spin was chosen at a k-point that splits degenerate levels, and in PBEsol unless another came close there, so a higher one may be the true one. Only its likeliest places were calculated, so a lower one may have been missed. Only the nearest neighbours are listed, so longer bonds may be left out. HSE06 often makes so wide a gap too narrow, by a few tenths of an eV or, in the widest, by over 2 eV, so levels may lie further from one edge or both than is given, and one just inside the true gap may be missed. The edges' error also passes into the formation energies of charged states, and of those with a shallow or localised carrier.", "The remaining notes are on the crystal's structure and ground state.", "The crystal lies 77 meV per atom above another structure of this formula, a measured one (COD 2004987) in space group C2/m."], "on_the_method": {"known_error": "This sort of defect wasn't checked systematically, but donors' levels deeper than 0.1 eV were 0.4 eV from measured ones on average, and anion vacancies' 0.6 eV; formation energies were 0.5 eV off for Schottky and Frenkel pairs, nearly all in halides, and a like calculation of neutral oxygen vacancies was 0.8 eV off."}}, "run_times": {"this_property": ["Our DFT code, r²SCAN single point (20 atoms, 75 k-points): 8 s on 4 vCPUs (AMD EPYC).", "Our DFT code, HSE06 single point with band energies (20 atoms, 36 k-points, bands at 4 k-points): 67 s on 16 vCPUs (AMD EPYC).", "Our DFT code, r²SCAN single point with band energies (20 atoms, 96 k-points, bands at 4 k-points): 11 s on 4 vCPUs (AMD EPYC).", "Our DFT code, r²SCAN DFPT Γ-point phonons, permittivity and Born charges with their ground state (20 atoms, 75 k-points, further k-points of its own for the field's response): 37 s on 16 vCPUs (AMD EPYC).", "pydefect, finite-size charge corrections, 28 runs: 2 to 3 s each on 4 vCPUs (AMD EPYC), summing to 69 s.", "Its runs, timed or not, include those on the perfect crystal, and any on an element, but not those behind its hull of competing phases."]}}